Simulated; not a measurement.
{"formula": "BiScS3", "space_group": "P2_1/m", "property": "effective masses", "method": {"name": "r²SCAN+rVV10 without spin–orbit coupling or phonons, as the bare bands' conductivity masses, averaged over each edge's carriers at 300 K", "program": "The DFT code and BoltzTraP2 26.3.1", "known_error": "Without spin–orbit coupling, masses in compounds of Tl, Pb, Bi, Po or At can be far off, and in our tests on two lead chalcogenides were about four times the measured ones or more."}, "notes": ["A carrier's mass is the harmonic mean over directions.", "The distance to the next band is the least at one k-point, among the states within 0.1 eV of the edge.", "Spin–orbit coupling on its heavy atoms can change the masses markedly.", "Coordinates of k are in the reciprocal axes of the conventional cell.", "The remaining notes are on the crystal's structure and ground state.", "Without spin–orbit coupling, the gap in r²SCAN+rVV10 of a compound of Pb, Bi or Po can be far wider than the real one, as it is in PbTe and Bi₂Te₃.", "With spin–orbit coupling a gap in r²SCAN+rVV10 is usually too narrow, so it needn't be nearer the real one than the gap without."], "caution": "Some of these results are doubtful; see the notes after them.", "structure": {"cell": {"a": 6.359, "b": 3.829, "c": 10.659, "beta": 104.26}, "sites": [["Bi", "2e", 0.1297, 0.25, 0.1606], ["Sc", "2e", 0.2619, 0.25, 0.5169], ["S", "2e", 0.5169, 0.25, 0.3563], ["S", "2e", 0.7254, 0.25, 0.9665], ["S", "2e", 0.9553, 0.25, 0.63]], "relaxed_in": "r²SCAN+rVV10", "starting_structure": "a calculated one from the Alexandria database"}, "values": {"electron_mass_mₑ": 0.65, "electron_masses_by_direction_mₑ": {"at 21° from the normal to the ab plane": 0.38, "along b": 0.58, "at 21° from a": 3.6}, "electron_density_of_states_mass_mₑ": 0.98, "effective_density_of_conduction_states_at_300_K_per_cm3": 2.4e+19, "conduction_bottom_at": "Γ", "distance_to_the_next_conduction_band_eV": 0.65, "hole_mass_mₑ": 0.69, "hole_masses_by_direction_mₑ": {"at 5° from the normal to the ab plane": 0.41, "along b": 1.0, "at 5° from a": 1.1}, "hole_density_of_states_mass_mₑ": 1.2, "effective_density_of_valence_states_at_300_K_per_cm3": 3.2e+19, "valence_top_at": "near k = (0.2, 0, 0.31)", "distance_to_the_next_valence_band_eV": 0.34}, "ground_state": {"method": "r²SCAN+rVV10", "program": "dft", "energy_above_hull_meV_per_atom": 50, "magnetic_order": "none"}, "notes_on_the_results": {"notes": ["With spin–orbit coupling the conduction bottom is at the zone-boundary point k = (0.5, 0, −0.5), so the electrons' masses may differ from these."]}, "run_times": {"this_property": ["r²SCAN+rVV10 single point with band energies, 6 runs (10 atoms, 36 k-points): from 5 s (bands at 64 k-points) to 22 s (bands at 320 k-points) on 16 vCPUs, summing to 60 s.", "BoltzTraP2, band interpolation and Boltzmann transport (10 atoms, 4 bands, 635 irreducible k-points): 27 s on 4 vCPUs (AMD EPYC).", "Together these used 18 vCPU-minutes."]}}